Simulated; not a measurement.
{"material": "amorphous Hf₂Sc₂O₇ on monolayer WSe₂", "family": "amorphous insulators on monolayer channels", "design": {"channel": "WSe2", "host": "Hf", "guest": "Sc", "share": 0.5, "nitrogen": 0}, "what": "one periodic stack of amorphous Hf₂Sc₂O₇ and monolayer WSe₂, with two interfaces", "formula": "Hf22Sc22W12H8O81Se24", "method": "A stack is periodic, with one perfect trigonal prismatic sheet of 12 formula units between the two faces of a film of the insulator. The film was melted and quenched alone by the learned potential PET-MAD, with every mass set to 25 u, and four hydrogens on each face, which extra anions balance (two H₂O in an oxide). Restraints kept it within 21 Å, the anions apart, and each hydrogen on an anion near its face. That potential, with D3's dispersion, laid the sheet on the film and set the stack's height. Then r²SCAN+rVV10 relaxed its atoms for up to about eight steps at Γ, and r²SCAN at one other k-point lined up the sheet and the film's middle by the potentials at their atoms. The insulator's edges are medians over 6 cells of the glass alone, which PET-MAD quenched and r²SCAN relaxed. They are from PBE0 with 1/ε∞ of exact exchange, in one snapshot of PET-MAD's zero-point and 300 K vibrations. The sheet is cut from the 2H crystal, as r²SCAN+rVV10 relaxes that. Its edges are the free sheet's in HSE06, each moved as spin–orbit coupling moves r²SCAN's. The code is our DFT code, but for the crystal, the spin–orbit shifts and the glass's ε∞, which are VASP's.", "check_against_measurements": {"summary": "This method failed its check, against 20 barriers for holes by photoemission on MoS₂ and WS₂ of one or more layers. A change of insulator was 1.31 eV off (root mean square), where 0.5 was allowed and predicting no change gives 1.28. The values were 1.0 eV off, and the worst, one each of TiO₂ and ZnO, 2.5 eV. Three changes of channel on silica were 0.95 eV off, against 0.57. Six conduction edges by internal photoemission were from 0.4 eV too low to 1.4 eV too high. These figures are from before hydrogen was tethered to the anions in the melt. The channel's gap, which the barrier for electrons subtracts, is unchecked, as are the density, the permittivity and the bonds.", "properties": {}}, "caveats": ["The barriers rest on the dipoles of the film's faces, which the potential and the assumed amount of hydrogen set, and the standard errors leave that out. The potential feels no long-range field, and nothing keeps a film unpolarised. So a stack's barriers are for the film's middle, between faces whose own can differ by 2 eV. An insulator that is grown on a sheet may meet it quite differently, and its screening of the sheet's gap isn't included.", "A stack has a gap if r²SCAN gives it over 0.3 eV at its one k-point. The others are averaged in, and the mean is unsound if they are the majority.", "By our own rule, a cell is partly crystallised if its cations' strongest Bragg peak is over half a perfect crystal's. Glassy ones have 0.15 to 0.4 of it, and some lie between.", "The hybrid's gaps of these glasses can miss those of real films by about 2 eV either way. Silica's is 9.9 eV against a measured 8.9 (Afanas'ev and Stesmans, 2000).", "The quick quench leaves defects in some films, such as molecules of water, or silicon with under four anions."], "this_stack": {"electron_barrier_ev": 2.063, "hole_barrier_ev": 2.254, "r2scan_gap_at_one_k_point_ev": 2.278}, "mean_of_all_stacks": {"electron_barrier_ev": 2.032, "hole_barrier_ev": 2.284, "percent_with_a_gap": 100.0}, "partly_crystallised": false, "strongest_bragg_peak_of_the_cations": 0.388, "closest_pair_across_without_hydrogen": {"atoms": "Se–O", "angstrom": 2.89}, "hydrogens_on_no_anion": 0, "oxygens_with_two_or_more_hydrogens": 2, "quench_ps": 14.1, "structure_from_learned_potential": {"lattice_angstrom": [[11.424, 0.0, 0.0], [-5.712, 9.894, 0.0], [0.0, 0.0, 23.936]], "sites_fractional": [["W", 0.1651, 0.6654, 0.0647], ["Se", 0.8302, 0.3319, 0.9952], ["Se", 0.8306, 0.3305, 0.1338], ["W", 0.3301, 0.9984, 0.0647], ["Se", 0.9974, 0.665, 0.9961], ["Se", 0.9965, 0.6653, 0.1331], ["W", 0.1651, 0.1651, 0.0639], ["Se", 0.8291, 0.8294, 0.9954], ["Se", 0.8316, 0.8328, 0.1346], ["W", 0.3304, 0.4979, 0.0653], ["Se", 0.9972, 0.1642, 0.9946], ["Se", 0.9992, 0.1656, 0.1322], ["W", 0.4964, 0.8308, 0.0649], ["Se", 0.165, 0.499, 0.995], ["Se", 0.1627, 0.4974, 0.1339], ["W", 0.4958, 0.3312, 0.0656], ["Se", 0.163, 0.9972, 0.9953], ["Se", 0.164, 0.9991, 0.1342], ["W", 0.6632, 0.6646, 0.0661], ["Se", 0.3317, 0.3327, 0.9951], ["Se", 0.3288, 0.3304, 0.1347], ["W", 0.8304, 0.9973, 0.0644], ["Se", 0.4972, 0.6643, 0.996], ["Se", 0.4963, 0.665, 0.1355], ["W", 0.6634, 0.1646, 0.0645], ["Se", 0.3306, 0.8315, 0.9952], ["Se", 0.3306, 0.8324, 0.1341], ["W", 0.8289, 0.4971, 0.0651], ["Se", 0.4967, 0.1656, 0.9954], ["Se", 0.497, 0.1642, 0.1345], ["W", 0.997, 0.8328, 0.0648], ["Se", 0.6616, 0.4978, 0.9971], ["Se", 0.6634, 0.4972, 0.1353], ["W", 0.9977, 0.3318, 0.064], ["Se", 0.6632, 0.997, 0.9951], ["Se", 0.6632, 0.998, 0.1334], ["Hf", 0.6739, 0.3219, 0.4883], ["Sc", 0.3032, 0.286, 0.6821], ["O", 0.8989, 0.3068, 0.7716], ["Sc", 0.4648, 0.491, 0.7728], ["O", 0.2627, 0.7573, 0.8384], ["Hf", 0.9145, 0.5791, 0.6107], ["O", 0.2464, 0.4349, 0.5378], ["O", 0.0917, 0.5555, 0.6073], ["O", 0.2676, 0.864, 0.741], ["O", 0.6328, 0.2126, 0.4192], ["Sc", 0.9335, 0.3584, 0.3343], ["O", 0.5845, 0.0765, 0.3075], ["O", 0.4739, 0.0047, 0.6174], ["Hf", 0.6341, 0.8441, 0.4363], ["Sc", 0.3588, 0.3245, 0.36], ["O", 0.4055, 0.7673, 0.6942], ["O", 0.0615, 0.176, 0.8328], ["O", 0.5519, 0.3503, 0.3502], ["O", 0.3805, 0.3003, 0.6047], ["O", 0.1995, 0.0624, 0.5445], ["O", 0.7948, 0.4923, 0.4418], ["O", 0.1719, 0.3032, 0.3636], ["O", 0.2697, 0.013, 0.8714], ["O", 0.0581, 0.8202, 0.2991], ["O", 0.7657, 0.4806, 0.769], ["O", 0.5886, 0.2662, 0.6302], ["O", 0.9524, 0.2546, 0.5877], ["O", 0.8085, 0.5294, 0.8916], ["Sc", 0.8731, 0.809, 0.3076], ["O", 0.6851, 0.8088, 0.6322], ["O", 0.1316, 0.0531, 0.4298], ["O", 0.7011, 0.6201, 0.2947], ["Sc", 0.7139, 0.7672, 0.5474], ["O", 0.4089, 0.7652, 0.5748], ["Hf", 0.9627, 0.9773, 0.8042], ["O", 0.5916, 0.667, 0.4708], ["Sc", 0.2113, 0.7375, 0.5593], ["Sc", 0.5756, 0.426, 0.5949], ["O", 0.6065, 0.9346, 0.7596], ["Sc", 0.4627, 0.9655, 0.699], ["O", 0.8503, 0.4061, 0.6703], ["O", 0.8453, 0.7171, 0.3828], ["Hf", 0.1435, 0.4481, 0.4668], ["O", 0.1534, 0.672, 0.2468], ["O", 0.4059, 0.5101, 0.3151], ["O", 0.1142, 0.969, 0.7685], ["O", 0.1859, 0.6358, 0.4859], ["O", 0.4922, 0.8904, 0.4507], ["O", 0.7058, 0.1594, 0.5302], ["Hf", 0.4721, 0.6846, 0.6351], ["Sc", 0.9524, 0.5056, 0.7437], ["O", 0.9959, 0.9985, 0.337], ["O", 0.0616, 0.4643, 0.3944], ["Hf", 0.2915, 0.6904, 0.7674], ["O", 0.3435, 0.0101, 0.4053], ["O", 0.578, 0.4259, 0.5113], ["O", 0.0974, 0.4488, 0.2865], ["Sc", 0.2898, 0.8021, 0.4316], ["O", 0.8386, 0.7143, 0.5956], ["O", 0.6627, 0.9103, 0.5255], ["O", 0.8219, 0.8044, 0.759], ["O", 0.6, 0.1592, 0.7337], ["Hf", 0.162, 0.8539, 0.8241], ["O", 0.7709, 0.9219, 0.8444], ["Hf", 0.305, 0.1038, 0.4743], ["O", 0.268, 0.6971, 0.3566], ["Sc", 0.8555, 0.1022, 0.5143], ["Hf", 0.6304, 0.7785, 0.7856], ["Sc", 0.0803, 0.3014, 0.7586], ["O", 0.4308, 0.6509, 0.7985], ["O", 0.919, 0.0047, 0.5678], ["O", 0.8467, 0.108, 0.237], ["O", 0.887, 0.5044, 0.3229], ["Sc", 0.9269, 0.6936, 0.4544], ["O", 0.87, 0.1656, 0.3473], ["Sc", 0.7674, 0.2535, 0.6078], ["Sc", 0.7133, 0.0101, 0.3119], ["O", 0.5309, 0.5846, 0.5737], ["O", 0.7925, 0.4212, 0.5605], ["O", 0.6327, 0.6114, 0.8243], ["O", 0.3213, 0.4968, 0.6526], ["O", 0.1059, 0.7836, 0.4048], ["O", 0.0176, 0.7051, 0.5404], ["O", 0.1798, 0.8736, 0.6129], ["Sc", 0.3691, 0.1116, 0.6012], ["O", 0.1368, 0.5134, 0.7472], ["O", 0.2728, 0.3537, 0.763], ["O", 0.8859, 0.8163, 0.4987], ["O", 0.1045, 0.2592, 0.6711], ["O", 0.583, 0.655, 0.7151], ["Hf", 0.7815, 0.7296, 0.6764], ["Hf", 0.1529, 0.9717, 0.3584], ["O", 0.48, 0.1569, 0.5209], ["Sc", 0.5792, 0.6863, 0.2908], ["Hf", 0.825, 0.636, 0.8261], ["O", 0.3142, 0.1415, 0.3275], ["O", 0.3231, 0.5108, 0.4314], ["O", 0.7105, 0.5294, 0.6583], ["Hf", 0.5051, 0.1533, 0.3567], ["O", 0.0085, 0.2483, 0.4692], ["O", 0.979, 0.9252, 0.6575], ["O", 0.918, 0.0827, 0.7426], ["Hf", 0.2408, 0.5075, 0.3445], ["Hf", 0.1322, 0.8978, 0.6906], ["O", 0.6032, 0.8185, 0.3541], ["O", 0.3117, 0.9045, 0.5096], ["O", 0.9734, 0.6895, 0.6861], ["Hf", 0.0185, 0.8927, 0.5649], ["Sc", 0.0025, 0.132, 0.397], ["O", 0.9701, 0.8335, 0.8543], ["Hf", 0.4378, 0.4841, 0.4958], ["Hf", 0.7592, 0.1248, 0.7437], ["Hf", 0.6487, 0.3498, 0.7082], ["O", 0.7408, 0.8657, 0.2648], ["Sc", 0.0788, 0.6689, 0.3314], ["Hf", 0.1436, 0.4111, 0.6097], ["O", 0.4873, 0.3655, 0.7219], ["O", 0.0088, 0.6621, 0.7983], ["O", 0.3703, 0.2985, 0.4483], ["Hf", 0.5126, 0.9673, 0.5346], ["Sc", 0.7375, 0.5181, 0.3586], ["O", 0.282, 0.096, 0.6775], ["O", 0.8183, 0.0015, 0.4372], ["O", 0.7649, 0.1082, 0.6624], ["Sc", 0.9306, 0.0862, 0.6446], ["H", 0.9371, 0.1589, 0.2521], ["H", 0.8278, 0.0118, 0.234], ["H", 0.129, 0.5744, 0.2481], ["H", 0.1014, 0.6835, 0.2175], ["H", 0.8617, 0.4881, 0.9], ["H", 0.1439, 0.2096, 0.8538], ["H", 0.7589, 0.9346, 0.8832], ["H", 0.3366, 0.0437, 0.9003]]}, "structure_after_r2scan": {"lattice_angstrom": [[11.424, 0.0, 0.0], [-5.712, 9.894, 0.0], [0.0, 0.0, 23.936]], "sites_fractional": [["W", 0.1693, 0.6755, 0.0584], ["Se", 0.8348, 0.3418, 0.9893], ["Se", 0.8351, 0.3417, 0.1284], ["W", 0.3351, 0.009, 0.0583], ["Se", 0.0022, 0.6759, 0.9891], ["Se", 0.0012, 0.6752, 0.1276], ["W", 0.169, 0.1753, 0.0584], ["Se", 0.8341, 0.8408, 0.9897], ["Se", 0.8366, 0.8432, 0.1291], ["W", 0.3345, 0.5082, 0.0586], ["Se", 0.0016, 0.175, 0.9887], ["Se", 0.0036, 0.1762, 0.1277], ["W", 0.5015, 0.8419, 0.0585], ["Se", 0.1686, 0.5088, 0.9885], ["Se", 0.1681, 0.5082, 0.1282], ["W", 0.5015, 0.3424, 0.0593], ["Se", 0.1677, 0.0085, 0.9887], ["Se", 0.1693, 0.0092, 0.1286], ["W", 0.668, 0.6752, 0.06], ["Se", 0.3355, 0.3421, 0.9887], ["Se", 0.3345, 0.3419, 0.1287], ["W", 0.835, 0.0089, 0.059], ["Se", 0.5025, 0.675, 0.9892], ["Se", 0.5001, 0.6748, 0.129], ["W", 0.668, 0.1748, 0.0587], ["Se", 0.3355, 0.8422, 0.9884], ["Se", 0.3357, 0.8432, 0.128], ["W", 0.8339, 0.5083, 0.0586], ["Se", 0.5025, 0.1767, 0.9889], ["Se", 0.5015, 0.175, 0.1286], ["W", 0.0025, 0.843, 0.0588], ["Se", 0.6666, 0.5095, 0.99], ["Se", 0.6683, 0.5081, 0.1294], ["W", 0.0022, 0.3423, 0.0584], ["Se", 0.6685, 0.0084, 0.9888], ["Se", 0.667, 0.0077, 0.1281], ["Hf", 0.6639, 0.3219, 0.4952], ["Sc", 0.2879, 0.2389, 0.6958], ["O", 0.899, 0.304, 0.7714], ["Sc", 0.4636, 0.488, 0.7707], ["O", 0.2622, 0.7533, 0.8405], ["Hf", 0.9081, 0.5709, 0.6084], ["O", 0.2486, 0.4299, 0.5425], ["O", 0.0905, 0.5489, 0.6071], ["O", 0.2523, 0.8481, 0.7443], ["O", 0.6303, 0.2203, 0.4234], ["Sc", 0.9251, 0.3593, 0.341], ["O", 0.5899, 0.0785, 0.3124], ["O", 0.4771, 0.009, 0.6169], ["Hf", 0.6341, 0.8403, 0.4385], ["Sc", 0.3583, 0.3217, 0.3579], ["O", 0.4196, 0.7906, 0.6998], ["O", 0.0604, 0.171, 0.8353], ["O", 0.5496, 0.3465, 0.3483], ["O", 0.3441, 0.2732, 0.6162], ["O", 0.1975, 0.0598, 0.5434], ["O", 0.7721, 0.4966, 0.448], ["O", 0.1712, 0.2991, 0.3625], ["O", 0.2797, 0.0237, 0.8625], ["O", 0.0537, 0.8146, 0.2993], ["O", 0.7664, 0.4777, 0.7675], ["O", 0.586, 0.2728, 0.6275], ["O", 0.9535, 0.2501, 0.5919], ["O", 0.8107, 0.518, 0.8896], ["Sc", 0.8693, 0.8057, 0.3084], ["O", 0.6879, 0.8134, 0.6337], ["O", 0.1304, 0.0518, 0.4295], ["O", 0.695, 0.6184, 0.298], ["Sc", 0.7121, 0.7626, 0.5498], ["O", 0.4068, 0.7693, 0.577], ["Hf", 0.9613, 0.9728, 0.8055], ["O", 0.5902, 0.66, 0.4729], ["Sc", 0.2079, 0.7347, 0.5609], ["Sc", 0.5347, 0.4217, 0.6104], ["O", 0.6244, 0.9384, 0.774], ["Sc", 0.441, 0.983, 0.6985], ["O", 0.8449, 0.3993, 0.6697], ["O", 0.8398, 0.7212, 0.3856], ["Hf", 0.1396, 0.4443, 0.4736], ["O", 0.168, 0.6908, 0.2441], ["O", 0.4026, 0.511, 0.3188], ["O", 0.111, 0.9663, 0.7666], ["O", 0.1851, 0.6347, 0.4882], ["O", 0.4899, 0.8846, 0.4519], ["O", 0.7017, 0.1518, 0.5315], ["Hf", 0.4735, 0.6996, 0.6393], ["Sc", 0.9558, 0.5038, 0.7426], ["O", 0.9933, 0.9946, 0.3376], ["O", 0.0565, 0.4535, 0.4011], ["Hf", 0.2951, 0.6906, 0.7693], ["O", 0.3418, 0.0066, 0.4072], ["O", 0.5602, 0.4133, 0.5273], ["O", 0.0896, 0.4686, 0.2946], ["Sc", 0.2857, 0.7991, 0.4333], ["O", 0.8412, 0.7164, 0.5982], ["O", 0.6615, 0.9043, 0.5264], ["O", 0.8224, 0.7978, 0.7596], ["O", 0.599, 0.1586, 0.7334], ["Hf", 0.1615, 0.8493, 0.8242], ["O", 0.7746, 0.8958, 0.8529], ["Hf", 0.3031, 0.1035, 0.4732], ["O", 0.2667, 0.6947, 0.3598], ["Sc", 0.8545, 0.0984, 0.5155], ["Hf", 0.6321, 0.7727, 0.7911], ["Sc", 0.0811, 0.2994, 0.7619], ["O", 0.431, 0.6448, 0.7993], ["O", 0.9174, 0.0021, 0.5703], ["O", 0.836, 0.104, 0.2345], ["O", 0.8823, 0.508, 0.3313], ["Sc", 0.9229, 0.6939, 0.455], ["O", 0.8756, 0.1677, 0.3457], ["Sc", 0.7665, 0.2454, 0.6082], ["Sc", 0.7164, 0.0088, 0.3137], ["O", 0.5227, 0.5881, 0.5782], ["O", 0.8111, 0.4126, 0.5566], ["O", 0.6293, 0.597, 0.8231], ["O", 0.3205, 0.5182, 0.6579], ["O", 0.1022, 0.7792, 0.4045], ["O", 0.0151, 0.7038, 0.5413], ["O", 0.1795, 0.8764, 0.6135], ["Sc", 0.3649, 0.1034, 0.5991], ["O", 0.1405, 0.5111, 0.75], ["O", 0.2729, 0.3374, 0.7677], ["O", 0.8838, 0.8173, 0.5002], ["O", 0.1089, 0.2551, 0.6765], ["O", 0.5823, 0.6556, 0.7158], ["Hf", 0.7747, 0.728, 0.6776], ["Hf", 0.1494, 0.9662, 0.3585], ["O", 0.4741, 0.1506, 0.5213], ["Sc", 0.5746, 0.6863, 0.2934], ["Hf", 0.8251, 0.6293, 0.8258], ["O", 0.3126, 0.1358, 0.3286], ["O", 0.3152, 0.5042, 0.4358], ["O", 0.7111, 0.5303, 0.6578], ["Hf", 0.5055, 0.1526, 0.3598], ["O", 0.0117, 0.242, 0.4722], ["O", 0.9831, 0.9247, 0.6599], ["O", 0.9166, 0.0785, 0.7451], ["Hf", 0.2353, 0.503, 0.3498], ["Hf", 0.121, 0.8771, 0.692], ["O", 0.6045, 0.8188, 0.3564], ["O", 0.3086, 0.9014, 0.5112], ["O", 0.9825, 0.6766, 0.685], ["Hf", 0.0173, 0.893, 0.566], ["Sc", 0.0021, 0.1307, 0.3974], ["O", 0.9728, 0.8282, 0.8549], ["Hf", 0.4354, 0.482, 0.4985], ["Hf", 0.7565, 0.1199, 0.7455], ["Hf", 0.6528, 0.3491, 0.7062], ["O", 0.7379, 0.862, 0.2658], ["Sc", 0.0802, 0.6622, 0.329], ["Hf", 0.1495, 0.409, 0.6151], ["O", 0.4874, 0.3673, 0.7146], ["O", 0.0074, 0.6583, 0.7968], ["O", 0.3784, 0.3008, 0.4478], ["Hf", 0.5105, 0.9631, 0.5343], ["Sc", 0.7286, 0.5192, 0.363], ["O", 0.3125, 0.071, 0.6856], ["O", 0.8148, 0.0027, 0.4372], ["O", 0.7636, 0.103, 0.6643], ["Sc", 0.9307, 0.0857, 0.6469], ["H", 0.928, 0.1596, 0.2475], ["H", 0.8217, 0.0103, 0.2311], ["H", 0.1356, 0.5948, 0.237], ["H", 0.1271, 0.7236, 0.2175], ["H", 0.8477, 0.4589, 0.8928], ["H", 0.1435, 0.2054, 0.8563], ["H", 0.7842, 0.8632, 0.889], ["H", 0.3565, 0.0612, 0.8868]]}, "definitions": "The barrier for holes is the channel's valence edge less the insulator's, and that for electrons is the insulator's conduction edge less the channel's. By our own rule, the glass's valence edge passes over one filled level for every 20 anions, which in oxides usually puts it 0.2 to 0.7 eV under the highest, and with nitrogen can put it further. Its conduction edge passes over up to as many empty levels that are spread over fewer than ten atoms.", "run_times": ["r²SCAN and HSE06 on the channel in our DFT code, 2 runs (3 to 12 atoms): 24 to 45 s each on 16 vCPUs (AMD EPYC, Intel Xeon).", "melt, quench and vibrations of the glass with PET-MAD, 6 runs (99 atoms): 1,914 to 2,050 s each on 4 vCPUs (AMD EPYC).", "r²SCAN relaxation of the glass in our DFT code, 6 runs (99 atoms): 105 to 473 s each on 16 vCPUs (AMD EPYC, Intel Xeon).", "levels of the glass in our DFT code, once with HSE06 and twice with dielectric-dependent PBE0, 6 runs (99 atoms): 345 to 867 s each on 16 vCPUs (AMD EPYC, Intel Xeon).", "melt and quench of the film with PET-MAD, 16 runs (133 atoms): 2,034 to 2,488 s each on 4 vCPUs (AMD EPYC).", "relaxation of the sheet on the film with PET-MAD and D3, 16 runs (169 atoms): 428 to 717 s each on 4 vCPUs (AMD EPYC).", "r²SCAN+rVV10 relaxation of the stack in our DFT code, 16 runs (169 atoms): 106 to 193 s each on 16 vCPUs (AMD EPYC)."]}